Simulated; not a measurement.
{"formula": "Mn(IO3)2", "space_group": "P2_1", "property": "spontaneous polarisation and its reversal", "method": {"name": "r²SCAN, with a search for a non-polar structure from which the Berry phase could be followed, at 0 K", "program": "The DFT code, with our own scripts for that search", "known_error": "In our tests on eight crystals a second program repeated the reference's energy within about 4 meV per atom, but those references all had sound paths to their crystals, and lay less than 200 meV per atom above them."}, "notes": ["The reference was relaxed with its symmetry held, and is given with its own axes, origin and order of sites.", "Of six far references that were found, DFT was given only the two that a learned potential, PET-OMat, chose after relaxing each itself. No value here is the potential's.", "References were sought only in the crystal's primitive cell. An antipolar order that needs a larger cell wasn't tried, and could lie far lower, even below the crystal.", "The values leave out spin–orbit coupling.", "The remaining notes are on the crystal's structure and ground state.", "r²SCAN can choose the wrong magnetic order, or give one to a crystal that really has none."], "caution": "Some of these results are doubtful; see the notes after them.", "values": {"spontaneous_polarisation_μC_per_cm2": null, "switching_barrier_upper_bound_meV_per_atom": null, "polar_well_depth_upper_bound_meV_per_atom": 40.1, "ideal_switching_field_upper_bound_MV_per_cm": null, "reference_energy_above_the_crystal_meV_per_atom": 40.1, "reference_structure": {"space_group": "P2_12_12", "cell": {"a": 5.106, "b": 6.368, "c": 7.938}, "sites": [["Mn", "2a", 0, 0, 0.2379], ["I", "2a", 0, 0, 0.8738], ["I", "2b", 0, 0.5, 0.5665], ["O", "4c", 0.1029, 0.8256, 0.0617], ["O", "4c", 0.1802, 0.6623, 0.7297], ["O", "4c", 0.18, 0.8297, 0.3969]]}}, "structure": {"cell": {"a": 5.62, "b": 5.108, "c": 9.676, "beta": 90.3}, "sites": [["Mn", "2a", 0.233, 0, 0.2445], ["I", "2a", 0.2622, 0.5695, 0.5671], ["I", "2a", 0.268, 0.0857, 0.8992], ["O", "2a", 0.0102, 0.2337, 0.3787], ["O", "2a", 0.0937, 0.2836, 0.7787], ["O", "2a", 0.1542, 0.2139, 0.0616], ["O", "2a", 0.3356, 0.7772, 0.4204], ["O", "2a", 0.4535, 0.7681, 0.1072], ["O", "2a", 0.4635, 0.7237, 0.6914]], "relaxed_in": "r²SCAN", "starting_structure": "a calculated one from the Materials Project"}, "ground_state": {"method": "r²SCAN", "program": "dft", "energy_above_hull_meV_per_atom": 75, "magnetic_order": "antiferromagnetic"}, "notes_on_the_results": {"notes": ["No polarisation or barrier is given. The reference is a non-polar structure halfway to the reversed crystal, but its moments aren't the crystal's. Each atom is taken straight to a nearby place of its kind in the reversed copy, so routes on which a group turns far, and most on which layers slide, aren't tried.", "Another reference, in space group P2_12_12, lies 246 meV per atom above the crystal. It gives no polarisation, since the electrons' state and its Berry phase couldn't be followed smoothly to it.", "The search went on to far references, which take a large shear, or a shift of over 1.2 Å for some atom or 0.56 Å as a root mean square. Their paths' values are printed only for comparison, since a real crystal may well not switch by so long a route.", "A far one, in space group P2_12_12, lies 246 meV per atom above the crystal. Its unrelaxed path's barrier is 342 meV per atom, and it carries 80.9 μC/cm².", "The remaining notes are on the crystal's structure and ground state.", "Learned potentials relaxed some other structures of this formula and put them higher, and DFT didn't calculate them, so one may still be lower.", "Without a U, the gap in r²SCAN of a compound with moments on an open d shell can be several times too narrow."]}, "run_times": {"this_property": ["r²SCAN relaxation, 17 runs (18 atoms, spin-polarised): from 13 s (40 k-points, 2 steps) to 88 s (36 k-points, 31 steps) on 16 vCPUs, summing to 11 min.", "r²SCAN single point (18 atoms, 144 k-points, spin-polarised): 23 s on 16 vCPUs (AMD EPYC).", "r²SCAN single point with band energies, 8 runs (18 atoms, spin-polarised): from 18 s (140 k-points, bands at 10 k-points) to 60 s (144 k-points, bands at 165 k-points) on 16 vCPUs (AMD EPYC), summing to 4.3 min.", "r²SCAN single point with Berry-phase polarisation, 23 runs (18 atoms, 90 k-points, spin-polarised): 14 to 29 s each on 16 vCPUs, summing to 8.7 min.", "The learned potential PET-OMat, screening of polarisation-switching paths (18 atoms, 6 paths): 43 s on 4 vCPUs (AMD EPYC).", "Together these used 6.5 vCPU-hours."]}}